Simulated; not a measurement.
{"formula": "BaO2", "space_group": "I4/mmm", "property": "point defect", "of": {"defect": "Ba vacancy"}, "method": {"name": "r²SCAN supercell at one k-point, searched from several starting structures in PBEsol, corrected for its size, and set against HSE06's band edges", "program": "VASP 6.6.1, with our DFT code for the band edges and the permittivity, and pydefect 0.10.1 for the correction", "known_error": "This sort of defect wasn't checked systematically, but donors' levels deeper than 0.1 eV were 0.4 eV from measured ones on average, and anion vacancies' 0.6 eV; formation energies were 0.5 eV off for Schottky and Frenkel pairs, nearly all in halides, and a like calculation of neutral oxygen vacancies was 0.8 eV off."}, "notes": ["Charges from +2 to −2 were calculated, in a supercell of 48 atoms whose images lie 10.3 Å apart. There, at one mean-value k-point, away from Γ, VASP relaxed eight defect structures with PBEsol, and then, with r²SCAN, the best at each charge that the defect held. A relaxation stops, often at its first step in the second functional, once it is predicted to gain under 4 meV more in the first or 8 meV in the second, and that gain is counted. One that runs out of steps may have up to 50 meV left. The size correction (after Kumagai and Oba) uses a static permittivity of 13.0 to 14.5 by axis.", "Two or more of the vacancy's holes can bond the anions around it in many ways, and the search began from few of those. In our tests on cations' vacancies a wider one lowered some states by over 1 eV, and changed the stable charges of 25 of 38, mostly by adding a positive one low in the gap. So at the charges that hold that many holes the energy may be too high, and a stable charge or a level may be missing or wrong. Whether a charge more positive than −1 is stable isn't known, since that turns on an energy that this method can't give.", "The remaining notes are on the crystal's structure and ground state.", "The gap in r²SCAN is typically 20 to 30% too narrow, by our tests."], "caution": "Some of these results are doubtful; see the notes after them.", "values": {"host_band_gap_eV": 3.82, "stable_charges": [-1, -2], "further_charges_may_be_stable": true, "transition_levels": [{"charges": "-1/-2", "above_valence_band_eV": null, "below_conduction_band_eV": null}], "formation_energy_with_fermi_level_at_valence_band_top_eV": {"-1": null, "-2": 4.8}, "formation_energy_with_fermi_level_in_mid_gap_eV": 0.98, "growth_for_these_energies": {"chemical_potentials_from_elements_at_0_K_eV": {"Ba": -4.78}, "in_equilibrium_with": ["solid BaO from the Materials Project"]}}, "structure": {"cell": {"a": 3.81, "c": 6.858}, "sites": [["Ba", "2a", 0, 0, 0], ["O", "4e", 0, 0, 0.3921]], "relaxed_in": "r²SCAN", "starting_structure": "a measured one from the Crystallography Open Database"}, "ground_state": {"method": "r²SCAN", "program": "our DFT code", "energy_above_hull_meV_per_atom": 0, "magnetic_order": "none"}, "notes_on_the_results": {"notes": ["Aligned by the mean electrostatic potential, HSE06's valence-band top lies 0.83 eV below r²SCAN's, and its conduction-band bottom 0.38 eV above r²SCAN's, whose gap is 2.61 eV with the supercell's settings. Unless it is said below, a deep level stays put while those edges move, so its depth changes by that edge's shift.", "The level (−1/−2) isn't settled: at a charge of −1, its hole might trap itself in so polar a crystal, and no distortion that would trap it was calculated. It isn't known whether the defect can turn positive.", "At a charge of −2, its 10 nearest O (at first 2.69 to 2.79 Å away) move about 0.1 Å outwards.", "By these energies the crystal can't form from O₂ at 1000 K and 1 bar (−1.10 eV for O), so the growth that needs the least of that gas is taken, whether or not it is the best.", "These further numbers aren't settled. With a calculated band mass of 3.7 free-electron masses, a hydrogen-like model would bind the hole at a charge of −1 by roughly 1 eV, though it doesn't hold for so tight an orbit.", "These numbers aren't settled, and are only for information. With the Fermi level at the valence-band top, the formation energy came out at 4.38 eV or less at a charge of 0 and 4.55 eV or less at −1. A bound isn't a run's energy, but that of the next charge with a weakly bound carrier added.", "With the Fermi level less than 1.42 eV below the conduction-band bottom its energy is below zero, so it would form until it had pushed the Fermi level back.", "HSE06 often makes so wide a gap too narrow, by a few tenths of an eV or, in the widest, by over 2 eV, so levels may lie further from one edge or both than is given, and one just inside the true gap may be missed. The edges' error also passes into the formation energies of charged states, and of those with a shallow or localised carrier.", "The remaining notes are on the crystal's structure and ground state.", "Learned potentials relaxed some other structures of this formula and put them higher, and DFT didn't calculate them, so one may still be lower."]}, "run_times": {"this_property": ["Our DFT code, r²SCAN single point (3 atoms, 200 k-points): 3 s on 4 vCPUs (Intel Xeon).", "Our DFT code, HSE06 single point with band energies (3 atoms, 6×6×6 k-mesh, bands at 1 k-point): 5 s on 16 vCPUs (AMD EPYC).", "Our DFT code, r²SCAN single point with band energies (3 atoms, 432 k-points, bands at 4 k-points): 2 s on 4 vCPUs (AMD EPYC).", "Our DFT code, r²SCAN DFPT Γ-point phonons, permittivity and Born charges with their ground state (3 atoms, 7×7×7 k-mesh, 7×7×7 k-mesh for the density and further k-points of its own for the field's response): 7 s on 4 vCPUs (AMD EPYC).", "pydefect, finite-size charge corrections, 7 runs: 2 to 3 s each on 4 vCPUs (AMD EPYC), summing to 15 s.", "Its runs, timed or not, include those on the perfect crystal, and any on an element, but not those behind its hull of competing phases."]}}